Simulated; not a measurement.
{"formula": "Eu2Au3In4", "space_group": "P-62m", "property": "altermagnetism and spin splitting", "method": {"name": "r²SCAN", "program": "dft", "known_error": "Its classing of a given order agreed with a second analysis for all 137 antiferromagnets in our tests, so it is as sure as the calculated order and structure."}, "notes": ["The values leave out spin–orbit coupling.", "The remaining notes are on the crystal's structure and ground state.", "r²SCAN puts Eu's filled 4f levels too high, which narrows the gap of a compound of divalent Eu or closes it, and its volume can be 5% too small.", "r²SCAN can choose the wrong magnetic order in a metal."], "caution": "The crystal's structure or ground state is in some doubt; see the notes after the results.", "structure": {"cell": {"a": 14.924, "c": 4.564}, "sites": [["Eu", "2c", "1/3", "2/3", 0], ["Eu", "3f", 0.4528, 0, 0], ["Eu", "3g", 0.8221, 0, 0.5], ["Au", "3f", 0.1796, 0, 0], ["Au", "3f", 0.6583, 0, 0], ["Au", "6k", 0.1709, 0.493, 0.5], ["In", "1a", 0, 0, 0], ["In", "3g", 0.2813, 0, 0.5], ["In", "6j", 0.1822, 0.3826, 0], ["In", "6k", 0.1233, 0.651, 0.5]], "relaxed_in": "r²SCAN", "starting_structure": "a measured one from the Crystallography Open Database"}, "values": {"is_altermagnet": false, "largest_spin_moment_within_a_sphere_μB": 6.89}, "ground_state": {"method": "r²SCAN", "program": "dft", "energy_above_hull_meV_per_atom": 0, "magnetic_order": "antiferromagnetic", "kind_of_order_is_decided_in_this_method": false}, "notes_on_the_results": {"notes": ["In the calculated order, spins are opposed in all of the Eu1–Eu2 pairs at 4.37 Å and in all of the Eu1–Eu1 pairs at 4.56 Å. An element's sites are numbered as they come in the structure. The real crystal's pattern can be another.", "It isn't an altermagnet, since a translation takes one spin's atoms to the other's, which makes the two spins' bands the same at every k-point. None of the orders that were searched is one.", "The remaining notes are on the crystal's structure and ground state.", "The magnetic order is undecided, since the lowest states are too close to rank with confidence.", "Spin–orbit coupling takes the ground state's density of states at the Fermi level from 0.56 to 0.74 per eV per atom. So large a change may come from a sharp peak, and is then unreliable."]}}